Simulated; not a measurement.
{"formula": "Cr3CoIr4", "space_group": "I4/mmm", "property": "magnetic moments under pressure", "method": {"name": "r²SCAN, from cells of slightly less and more volume with the shape and atoms relaxed, at 0 K", "program": "dft", "known_error": "In our tests of r²SCAN on three strongly magnetic metals, the net moment's fall with pressure was within 12% of the measured one in two of them, but three times too small in YFe₂, and in 29 crystals whose d ln m/d ln V was 1 or more, another meta-GGA found no magnetic order in half, and typically differed by a factor of two in the rest."}, "notes": ["r²SCAN can give V, Cr or Mn moments that are too large, or that the real metal lacks, and may then make it far too soft. In one test, on ten metals in which a third or more of the atoms were of those elements and had at least 1 μB, three bulk moduli were 24 to 43% below the measured ones, and the rest within 18%.", "The values leave out spin–orbit coupling.", "The remaining notes are on the crystal's structure and ground state.", "r²SCAN puts the magnetic metals Cr, Fe and Co too low in energy beside many of their compounds, so one that has been made can seem unstable, most of all where that element is among its competing phases.", "r²SCAN can give a metal moments that are too large, or that the real one lacks, and can choose the wrong order.", "r²SCAN's large moments on Cr made several metals' volumes over 5% too large in our tests."], "structure": {"cell": {"a": 3.804, "c": 14.694}, "sites": [["Cr", "2a", 0, 0, 0], ["Cr", "4e", 0, 0, 0.2504], ["Co", "2b", 0, 0, 0.5], ["Ir", "8g", 0, 0.5, 0.1219]], "relaxed_in": "r²SCAN", "starting_structure": "a calculated one from the Alexandria database"}, "values": {"log_moment_slope_with_log_volume": 1.64, "hydrostatic_bulk_modulus_GPa": 247}, "ground_state": {"method": "r²SCAN", "program": "dft", "energy_above_hull_meV_per_atom": 16, "magnetic_order": "antiferromagnetic"}, "notes_on_the_results": {"notes": ["With 2% less and more volume (steps of 0.02 in ln V), and the shape and atoms relaxed, in the same magnetic order, the pressure changes by +5.18 and −4.69 GPa, which is a bulk modulus of 247 GPa. Each 1% of volume changes a by 0.32% and c by 0.35%.", "The integral of the spin density's size, which is 1.38 μB per atom, changes by −3.33% when squeezed and by +3.24% when stretched, so d ln m/d ln V is 1.64."]}, "run_times": {"this_property": ["r²SCAN relaxation in a fixed cell, 7 runs (16 atoms, 400 k-points, spin-polarised): from 29 s (1 step) to 51 s (2 steps) on 16 vCPUs (Intel Xeon), summing to 4.6 min."]}}